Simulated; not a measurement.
{"formula": "Ag2CdGeTe2Se2", "space_group": "C2", "property": "effective masses", "method": {"name": "r²SCAN+rVV10 without spin–orbit coupling or phonons, as the bare bands' conductivity masses, averaged over each edge's carriers at 300 K", "program": "The DFT code and BoltzTraP2 26.3.1"}, "notes": ["A carrier's mass is the harmonic mean over directions.", "The distance to the next band is the least at one k-point, among the states within 0.1 eV of the edge.", "A density-of-states mass gives the effective density of states at 300 K, and can lie under the conductivity mass where a band isn't parabolic.", "Spin–orbit coupling on its heavy atoms can change the masses markedly.", "The remaining notes are on the crystal's structure and ground state.", "The ground state's two gaps alone don't show whether spin–orbit coupling has inverted the bands.", "r²SCAN+rVV10 puts Cu's and Ag's filled d levels too high, so such a compound's gap is typically 0.6 to 1.1 eV too narrow, and can close.", "With spin–orbit coupling a gap in r²SCAN+rVV10 is usually too narrow, unless the bands are inverted, so it needn't be nearer the real one than the gap without."], "caution": "Some of these results are doubtful; see the notes after them.", "structure": {"cell": {"a": 13.625, "b": 6.096, "c": 6.067, "beta": 115.02}, "sites": [["Ag", "4c", 0.2481, 0, 0.2837], ["Cd", "2a", 0, 0.5347, 0], ["Ge", "2b", 0, 0.0522, 0.5], ["Te", "4c", 0.1307, 0.7986, 0.8459], ["Se", "4c", 0.114, 0.2608, 0.3693]], "relaxed_in": "r²SCAN+rVV10", "starting_structure": "a calculated one from the Open Quantum Materials Database"}, "values": {"electron_mass_mₑ": 0.089, "electron_masses_by_direction_mₑ": {"at 12° from the normal to the ab plane": 0.083, "along b": 0.084, "at 12° from a": 0.1}, "electron_density_of_states_mass_mₑ": 0.079, "effective_density_of_conduction_states_at_300_K_per_cm3": 5.6e+17, "conduction_bottom_at": "Γ", "distance_to_the_next_conduction_band_eV": 1.67, "hole_mass_mₑ": 0.75, "hole_masses_by_direction_mₑ": {"at 29° from the normal to the bc plane": 0.64, "along b": 0.72, "at 29° from c": 0.98}, "hole_density_of_states_mass_mₑ": 1.3, "effective_density_of_valence_states_at_300_K_per_cm3": 3.6e+19, "valence_top_at": "Γ", "distance_to_the_next_valence_band_eV": 0.03}, "ground_state": {"method": "r²SCAN+rVV10", "program": "dft", "energy_above_hull_meV_per_atom": 34, "magnetic_order": "none"}, "notes_on_the_results": {"notes": ["The gap of these bands, 0.33 eV, is well under HSE06's with spin–orbit coupling, 0.63, so a light band's mass is probably too light."], "on_the_method": {"known_error": "These bands' gap is far from HSE06's, which our tests don't cover, and a light band's mass can then be off by a factor of two or more."}}, "run_times": {"this_property": ["r²SCAN+rVV10 single point with band energies, 5 runs (8 atoms, 96 k-points): from 13 s (bands at 72 k-points) to 29 s (bands at 297 k-points) on 16 vCPUs (AMD EPYC), summing to 1.8 min.", "BoltzTraP2, band interpolation and Boltzmann transport (8 atoms, 4 bands, 604 irreducible k-points): 5 s on 4 vCPUs (AMD EPYC).", "Together these used 29 vCPU-minutes."]}}